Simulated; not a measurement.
{"formula": "MgScGaO4", "space_group": "Imma", "property": "point defect", "of": {"defect": "Si on Ga's site"}, "method": {"name": "r²SCAN supercell at one k-point, searched from several starting structures in PBEsol, corrected for its size, and set against HSE06's band edges", "program": "VASP 6.6.1, with our DFT code for the band edges and the permittivity, and pydefect 0.10.1 for the correction"}, "notes": ["Charges from +1 to −1 were calculated, in a supercell of 84 atoms whose images lie 10.3 Å apart. There, at one mean-value k-point, away from Γ, VASP relaxed ten defect structures with PBEsol, and then, with r²SCAN, the best at each charge that the defect held. A relaxation stops, often at its first step in the second functional, once it is predicted to gain under 4 meV more in the first or 8 meV in the second, and that gain is counted. One that runs out of steps may have up to 50 meV left. The size correction (after Kumagai and Oba) uses a static permittivity of 11.2 to 12.2 by axis.", "The remaining notes are on the crystal's structure and ground state.", "The gap in r²SCAN is typically 20 to 30% too narrow, by our tests."], "caution": "Some of these results are doubtful; see the notes after them.", "values": {"host_band_gap_eV": 4.78, "stable_charges": [1, 0], "transition_levels": [{"charges": "+1/0", "above_valence_band_eV": 4.73, "below_conduction_band_eV": 0.04, "kind": "shallow donor"}], "formation_energy_with_fermi_level_at_valence_band_top_eV": {"+1": -2.6, "0": 2.14}, "formation_energy_with_fermi_level_in_mid_gap_eV": -0.21, "growth_for_these_energies": {"favours_the_defect": "most", "chemical_potentials_from_elements_at_0_K_eV": {"Si": -2.46, "Ga": 0.0}, "in_equilibrium_with": ["the phases into which the crystal would decompose, in its place", "elemental Ga", "solid MgO from the Materials Project", "solid MgGa₂O₄ from OQMD", "solid Mg₂SiO₄ from the Materials Project"]}}, "structure": {"cell": {"a": 5.943, "b": 6.068, "c": 8.454}, "sites": [["Mg", "4c", 0.25, 0.25, 0.25], ["Sc", "4a", 0, 0, 0], ["Ga", "4e", 0, 0.25, 0.6293], ["O", "8h", 0, 0.007, 0.2468], ["O", "8i", 0.2435, 0.25, 0.0031]], "relaxed_in": "r²SCAN", "starting_structure": "a calculated one from the Alexandria database"}, "ground_state": {"method": "r²SCAN", "program": "our DFT code", "energy_above_hull_meV_per_atom": 36, "magnetic_order": "none"}, "notes_on_the_results": {"notes": ["Aligned by the mean electrostatic potential, HSE06's valence-band top lies 0.77 eV below r²SCAN's, and its conduction-band bottom 0.38 eV above r²SCAN's, whose gap is 3.63 eV with the supercell's settings. Unless it is said below, a deep level stays put while those edges move, so its depth changes by that edge's shift.", "The level (+1/0) is shallow: no deeper state of its electron was found by a search that began in PBEsol, and a hydrogen-like model with a calculated band mass of 0.44 free-electron masses binds it by roughly 0.045 eV.", "At a charge of +1, it has 4 O at 1.68 Å, where Ga had 4 O at 1.88 Å.", "These energies put the crystal 36 meV per atom above its competing phases of other formulas, so it is taken as level with them, which narrows the chemical potentials' range or fixes them.", "With the Fermi level at the valence-band top, the formation energy is 8.39 eV at a charge of −1. By these runs that charge is never stable, and in a larger cell the defect may not keep it.", "O₂ is taken as no richer than at 1000 K and 1 bar, and all else is at 0 K. With the Fermi level less than 2.60 eV above the valence-band top its energy is below zero, so it would form until it had pushed the Fermi level back.", "Only the nearest neighbours are listed, so longer bonds may be left out. HSE06 often makes so wide a gap too narrow, by a few tenths of an eV or, in the widest, by over 2 eV, so levels may lie further from one edge or both than is given, and one just inside the true gap may be missed. The edges' error also passes into the formation energies of charged states, and of those with a shallow or localised carrier."], "on_the_method": {"known_error": "Twenty donors' levels were 0.15 eV from measured ones on average, but the seven deeper than 0.1 eV were 0.4 off and the worst 1.4; formation energies were 0.5 eV off for Schottky and Frenkel pairs, nearly all in halides, and a like calculation of neutral oxygen vacancies was 0.8 eV off."}}, "run_times": {"this_property": ["Our DFT code, r²SCAN single point (14 atoms, 4×4×4 k-mesh): 8 s on 4 vCPUs (Intel Xeon).", "Our DFT code, HSE06 single point with band energies (14 atoms, 45 k-points, bands at 2 k-points): 18 s on 16 vCPUs (AMD EPYC).", "Our DFT code, r²SCAN single point with band energies (14 atoms, 5×5×5 k-mesh, bands at 4 k-points): 10 s on 4 vCPUs (Intel Xeon).", "Our DFT code, r²SCAN DFPT Γ-point phonons, permittivity and Born charges with their ground state (14 atoms, 4×4×4 k-mesh, further k-points of its own for the field's response): 21 s on 16 vCPUs (AMD EPYC).", "pydefect, finite-size charge corrections, 14 runs: 1 to 3 s each on 4 vCPUs (AMD EPYC), summing to 24 s.", "Its runs, timed or not, include those on the perfect crystal, and any on an element, but not those behind its hull of competing phases."]}}